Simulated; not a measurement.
{"formula": "SrB2S4", "space_group": "R-3", "property": "shifts of the vibrations at Γ with pressure", "method": {"name": "harmonic modes at Γ, from force constants by perturbation theory in r²SCAN, in cells with 2% less and more volume, with the shape and atoms relaxed", "program": "The DFT code, with our own scripts for the modes and their slopes", "known_error": "In our tests on 14 insulators without moments, half of 62 measured slopes, all under 10 cm⁻¹ per GPa, were met within 0.4, and nine in ten within 1.1."}, "notes": ["A Grüneisen parameter is −d ln ν/d ln V, and a slope is that times the frequency over the bulk modulus, both at zero pressure and 0 K.", "In our tests, two codes' Grüneisen parameters differed by up to 0.15 for lines above 170 cm⁻¹, and mostly by up to 0.4 for those from 90 to 150, and none under 90 was compared. For a line near 90 cm⁻¹ that pressure softens fast, they were −5.9 and −4.4.", "Polar modes are taken at their transverse frequencies.", "The remaining notes are on the crystal's structure and ground state.", "A real form can lie above another if it is made at high pressure or temperature. DFT can also misrank two forms, as r²SCAN puts rutile above anatase, and hcp Co above bcc.", "The gap in r²SCAN is typically 20 to 30% too narrow, by our tests."], "caution": "Some of these results are doubtful; see the notes after them.", "values": {"highest_mode_slope_cm-1_per_GPa": 6.8, "highest_mode_gruneisen_parameter": 0.17, "least_gruneisen_parameter_of_modes_from_50_cm-1": -0.25, "modes": [{"frequency_cm-1": 61, "symmetry": "Eu", "allowed_in": "infrared", "gruneisen_parameter": 0.7, "slope_cm-1_per_GPa": 1.7, "kinetic_energy_and_motion": "Sr 74%, S 24%"}, {"frequency_cm-1": 62, "symmetry": "Eg", "allowed_in": "Raman", "gruneisen_parameter": 3.2, "slope_cm-1_per_GPa": 8.1, "kinetic_energy_and_motion": "S 76%, Sr 16%"}, {"frequency_cm-1": 67, "symmetry": "Eg", "allowed_in": "Raman", "gruneisen_parameter": 1.8, "slope_cm-1_per_GPa": 4.9, "kinetic_energy_and_motion": "S 81%"}, {"frequency_cm-1": 71, "symmetry": "Ag", "allowed_in": "Raman", "gruneisen_parameter": -0.1, "slope_cm-1_per_GPa": -0.4, "kinetic_energy_and_motion": "Sr 73%, S 26%"}, {"frequency_cm-1": 73, "symmetry": "Eu", "allowed_in": "infrared", "gruneisen_parameter": 0.3, "slope_cm-1_per_GPa": 1.0, "kinetic_energy_and_motion": "S 94%; bends B₃S₆ groups"}, {"frequency_cm-1": 79, "symmetry": "Au", "allowed_in": "infrared", "gruneisen_parameter": 0.8, "slope_cm-1_per_GPa": 2.5, "kinetic_energy_and_motion": "S 52%, Sr 41%"}, {"frequency_cm-1": 79, "symmetry": "Eg", "allowed_in": "Raman", "gruneisen_parameter": 1.3, "slope_cm-1_per_GPa": 4.1, "kinetic_energy_and_motion": "Sr 69%, S 29%"}, {"frequency_cm-1": 87, "symmetry": "Eu", "allowed_in": "infrared", "gruneisen_parameter": 1.2, "slope_cm-1_per_GPa": 4.4, "kinetic_energy_and_motion": "Sr 55%, S 39%"}, {"frequency_cm-1": 90, "symmetry": "Ag", "allowed_in": "Raman", "gruneisen_parameter": 1.6, "slope_cm-1_per_GPa": 6.0, "kinetic_energy_and_motion": "S 83%"}, {"frequency_cm-1": 108, "symmetry": "Au", "allowed_in": "infrared", "gruneisen_parameter": 1.1, "slope_cm-1_per_GPa": 4.8, "kinetic_energy_and_motion": "S 74%, Sr 19%; turns B₃S₆ groups"}, {"frequency_cm-1": 115, "symmetry": "Ag", "allowed_in": "Raman", "gruneisen_parameter": 1.9, "slope_cm-1_per_GPa": 8.9, "kinetic_energy_and_motion": "S 71%, Sr 22%; turns B₃S₆ groups"}, {"frequency_cm-1": 136, "symmetry": "Au", "allowed_in": "infrared", "gruneisen_parameter": 0.3, "slope_cm-1_per_GPa": 2.0, "kinetic_energy_and_motion": "Sr 64%, S 35%"}, {"frequency_cm-1": 136, "symmetry": "Eu", "allowed_in": "infrared", "gruneisen_parameter": 1.9, "slope_cm-1_per_GPa": 10.8, "kinetic_energy_and_motion": "S 70%, Sr 25%"}, {"frequency_cm-1": 144, "symmetry": "Eg", "allowed_in": "Raman", "gruneisen_parameter": 1.4, "slope_cm-1_per_GPa": 8.2, "kinetic_energy_and_motion": "S 92%"}, {"frequency_cm-1": 167, "symmetry": "Au", "allowed_in": "infrared", "gruneisen_parameter": 2.1, "slope_cm-1_per_GPa": 14.6, "kinetic_energy_and_motion": "S 60%, Sr 38%"}, {"frequency_cm-1": 170, "symmetry": "Ag", "allowed_in": "Raman", "gruneisen_parameter": 1.22, "slope_cm-1_per_GPa": 8.6, "kinetic_energy_and_motion": "S 94%"}, {"frequency_cm-1": 219, "symmetry": "Eu", "allowed_in": "infrared", "gruneisen_parameter": 1.08, "slope_cm-1_per_GPa": 9.8, "kinetic_energy_and_motion": "S 94%; bends B₃S₆ groups"}, {"frequency_cm-1": 220, "symmetry": "Eg", "allowed_in": "Raman", "gruneisen_parameter": 1.0, "slope_cm-1_per_GPa": 9.2, "kinetic_energy_and_motion": "S 98%; bends B₃S₆ groups"}, {"frequency_cm-1": 261, "symmetry": "Eu", "allowed_in": "infrared", "gruneisen_parameter": 0.24, "slope_cm-1_per_GPa": 2.5, "kinetic_energy_and_motion": "S 86%; bends B₃S₆ groups"}, {"frequency_cm-1": 262, "symmetry": "Eg", "allowed_in": "Raman", "gruneisen_parameter": 0.25, "slope_cm-1_per_GPa": 2.7, "kinetic_energy_and_motion": "S 86%; bends B₃S₆ groups"}, {"frequency_cm-1": 290, "symmetry": "Au", "allowed_in": "infrared", "gruneisen_parameter": 0.21, "slope_cm-1_per_GPa": 2.5, "kinetic_energy_and_motion": "S 87%; bends B₃S₆ groups"}, {"frequency_cm-1": 290, "symmetry": "Ag", "allowed_in": "Raman", "gruneisen_parameter": 0.27, "slope_cm-1_per_GPa": 3.3, "kinetic_energy_and_motion": "S 88%; bends B₃S₆ groups"}, {"frequency_cm-1": 328, "symmetry": "Au", "allowed_in": "infrared", "gruneisen_parameter": 0.19, "slope_cm-1_per_GPa": 2.5, "kinetic_energy_and_motion": "S 88%; bends B₃S₆ groups"}, {"frequency_cm-1": 329, "symmetry": "Ag", "allowed_in": "Raman", "gruneisen_parameter": 0.2, "slope_cm-1_per_GPa": 2.7, "kinetic_energy_and_motion": "S 87%; bends B₃S₆ groups"}, {"frequency_cm-1": 394, "symmetry": "Au", "allowed_in": "infrared", "gruneisen_parameter": -0.22, "slope_cm-1_per_GPa": -3.7, "kinetic_energy_and_motion": "B 79%, S 21%; bends B₃S₆ groups"}, {"frequency_cm-1": 400, "symmetry": "Ag", "allowed_in": "Raman", "gruneisen_parameter": -0.21, "slope_cm-1_per_GPa": -3.5, "kinetic_energy_and_motion": "B 78%, S 22%; bends B₃S₆ groups"}, {"frequency_cm-1": 423, "symmetry": "Eg", "allowed_in": "Raman", "gruneisen_parameter": -0.25, "slope_cm-1_per_GPa": -4.3, "kinetic_energy_and_motion": "B 93%; bends B₃S₆ groups"}, {"frequency_cm-1": 425, "symmetry": "Eu", "allowed_in": "infrared", "gruneisen_parameter": -0.23, "slope_cm-1_per_GPa": -4.1, "kinetic_energy_and_motion": "B 92%; bends B₃S₆ groups"}, {"frequency_cm-1": 439, "symmetry": "Au", "allowed_in": "infrared", "gruneisen_parameter": 0.16, "slope_cm-1_per_GPa": 3.0, "kinetic_energy_and_motion": "S 96%; stretches B–S symmetrically"}, {"frequency_cm-1": 440, "symmetry": "Ag", "allowed_in": "Raman", "gruneisen_parameter": 0.17, "slope_cm-1_per_GPa": 3.1, "kinetic_energy_and_motion": "S 95%; stretches B–S symmetrically"}, {"frequency_cm-1": 484, "symmetry": "Eu", "allowed_in": "infrared", "gruneisen_parameter": 0.16, "slope_cm-1_per_GPa": 3.2, "kinetic_energy_and_motion": "S 99%; stretches B–S"}, {"frequency_cm-1": 484, "symmetry": "Eg", "allowed_in": "Raman", "gruneisen_parameter": 0.17, "slope_cm-1_per_GPa": 3.5, "kinetic_energy_and_motion": "S 99%; stretches B–S"}, {"frequency_cm-1": 827, "symmetry": "Au", "allowed_in": "infrared", "gruneisen_parameter": 0.21, "slope_cm-1_per_GPa": 7.1, "kinetic_energy_and_motion": "B 78%, S 22%; stretches B–S antisymmetrically"}, {"frequency_cm-1": 828, "symmetry": "Ag", "allowed_in": "Raman", "gruneisen_parameter": 0.21, "slope_cm-1_per_GPa": 7.3, "kinetic_energy_and_motion": "B 78%, S 22%; stretches B–S antisymmetrically"}, {"frequency_cm-1": 863, "symmetry": "Eu", "allowed_in": "infrared", "gruneisen_parameter": 0.21, "slope_cm-1_per_GPa": 7.4, "kinetic_energy_and_motion": "B 83%, S 17%; stretches B–S"}, {"frequency_cm-1": 871, "symmetry": "Eg", "allowed_in": "Raman", "gruneisen_parameter": 0.21, "slope_cm-1_per_GPa": 7.6, "kinetic_energy_and_motion": "B 82%, S 18%; stretches B–S"}, {"frequency_cm-1": 922, "symmetry": "Au", "allowed_in": "infrared", "gruneisen_parameter": 0.2, "slope_cm-1_per_GPa": 7.5, "kinetic_energy_and_motion": "B 88%; stretches B–S"}, {"frequency_cm-1": 929, "symmetry": "Ag", "allowed_in": "Raman", "gruneisen_parameter": 0.2, "slope_cm-1_per_GPa": 7.8, "kinetic_energy_and_motion": "B 87%; stretches B–S"}, {"frequency_cm-1": 946, "symmetry": "Eu", "allowed_in": "infrared", "gruneisen_parameter": 0.14, "slope_cm-1_per_GPa": 5.4, "kinetic_energy_and_motion": "B 86%; stretches B–S"}, {"frequency_cm-1": 948, "symmetry": "Eg", "allowed_in": "Raman", "gruneisen_parameter": 0.17, "slope_cm-1_per_GPa": 6.8, "kinetic_energy_and_motion": "B 86%; stretches B–S"}], "bulk_modulus_GPa": 24, "percent_change_of_axes_for_1_percent_of_volume": {"a": 0.14, "c": 0.72}}, "structure": {"cell": {"a": 8.687, "c": 21.778}, "sites": [["Sr", "3a", 0, 0, 0], ["Sr", "6c", 0, 0, 0.1937], ["B", "18f", 0.0333, 0.2159, 0.5816], ["S", "18f", 0.0353, 0.2305, 0.4146], ["S", "18f", 0.0437, 0.28, 0.9072]], "relaxed_in": "r²SCAN", "starting_structure": "a measured one from the Crystallography Open Database"}, "ground_state": {"method": "r²SCAN", "program": "dft", "energy_above_hull_meV_per_atom": 13, "magnetic_order": "none"}, "notes_on_the_results": {"notes": ["In its harmonic spectrum, by frozen waves, a mode at Γ or on the zone's boundary is too soft, beside the calculation's noise, to be sure of its frequency or that it's real.", "The remaining notes are on the crystal's structure and ground state.", "The crystal lies 13 meV per atom above another structure of this formula, a measured one (COD 4027828) in space group P2_1/c."]}, "run_times": {"this_property": ["r²SCAN relaxation in a fixed cell, 5 runs (21 atoms, 98 k-points): from 11 s (2 steps) to 20 s (5 steps) on 16 vCPUs (AMD EPYC), summing to 80 s.", "r²SCAN DFPT Γ-point phonons with their ground state, 3 runs (21 atoms, 3×3×3 k-mesh): 23 to 67 s each on 16 vCPUs, summing to 2.5 min.", "Together these used 61 vCPU-minutes."]}}